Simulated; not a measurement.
{"material": "amorphous SiO₂/largely crystalline HfO₂ with an oxide layer of 50% In and 50% Li", "family": "dipole layers between amorphous silica and largely crystalline hafnia", "design": {"dopant": "Li", "codopant": "In", "share": 50}, "added_cations_1e14_per_cm2": {"In": 3.63, "Li": 3.63}, "method": "Learned potentials made this structure. NEP89 quenched the two films, and PET-MAD relaxed them, and then, with every mass set to 25 u, melted the middle of the stack at 5000 K, held it at 3200 K for 4.5 ps, cooled it to 1400 K in 9 ps and then to 100 K, and relaxed it. r²SCAN at 500 eV (PAW, Γ point, dipole correction) then relaxed it for up to 12 steps, towards 0.12 eV/Å. Atoms tagged 0 stayed where the potentials put them, and those tagged 2 moved as one body. The undoped stacks' and crystalline oxides' values were calculated beforehand in the DFT code, with the same PAW files. A threshold shift is the vacuum step of a blank, which is the same stack with a layer of HfO₂, less this stack's.", "check_against_measurements": "This method missed its check: for six elements, differences between mean shifts were 0.32 V off, where 0.25 was allowed and predicting no change gives 0.44. That supports a large change's direction, and not its size. The other quantities are unchecked. No measured shift was compared for In. No measured shift was compared for Li.", "limits": "There is no silicon channel, gate metal or fixed charge, and the layer was put at the interface by hand. The potentials have no explicit long-range electrostatics. PET-MAD's energies favour large dipoles more than r²SCAN's do, so it probably exaggerates differences between layers. The slab's free faces can set its gap. The melt's height is fixed by an assumed volume for each oxide, which the added thickness mostly repeats.", "note": "This is one small glass. Its step scatters from glass to glass by 0.6 to 1.2 V, depending on the layer, so only the mean of many is a prediction. A state's shares are as the DFT code divides it among the atoms, and another division would give other shares.", "zero_of_the_shifts": "The blank only adds HfO₂ to HfO₂, which should shift nothing, yet its vacuum step lies 0.26 ± 0.05 V from that of the stack with no layer, for an unknown cause. So the zero of these shifts is unsure by about that much, and those from the blank were mostly more negative than the measured ones.", "threshold_shift_of_all_cells_V": {"mean": -0.662, "standard_error": 0.074, "cells": 127, "mean_from_the_stack_with_no_layer": -0.394}, "r2SCAN": {"vacuum_step_hafnia_less_silica_eV": -1.014, "slab_gap_eV": 2.47, "highest_filled_state_shares": {"O": 0.94, "Si": 0.04, "Hf": 0.0, "In": 0.0, "Li": 0.02}, "lowest_empty_state_shares": {"O": 0.47, "Si": 0.05, "Hf": 0.0, "In": 0.47, "Li": 0.0}, "threshold_shift_V": -0.088, "largest_force_left_eV_per_angstrom": 0.268, "dopants": {"In": {"effective_coordination_number": 5.42, "oxygen_bond_angstrom": 2.167, "share_of_its_oxygens_on_Si": 0.4, "share_of_its_oxygens_on_Hf": 0.65}, "Li": {"effective_coordination_number": 2.51, "oxygen_bond_angstrom": 1.883, "share_of_its_oxygens_on_Si": 0.6, "share_of_its_oxygens_on_Hf": 0.5}}, "Si_O_Si_bridges": 44, "oxygens_on_one_Si": 9, "O_O_bonds": 0}, "structure_from_the_learned_potentials": {"cell_angstrom": [10.5, 10.5, 28.0], "elements": "O Si O Si O O Si Si O Si O Si O O O O Si O O O O Si Si O O O Si O O O O O Si O O O O Si O O O O Si O O Si Si Si O O O Si O O Si O O O O O O Si Si O O O O O Si Si Si Si O O O O O Hf O Hf O Hf O O O O Hf O O O Hf O O O Hf Hf O O O O O Hf O O O Hf O O O O O Hf Hf Hf Hf Hf Hf O O Hf O O O O Hf Hf O Hf O O Hf O Hf O O O O Hf Hf Hf O O O O In O O Li O In Li O Li O Li O O In O In", "tags": "1100011110000011101010000110011010101000100101000000110010011111111111001212111211112212122112111112212212221221121221222122121222221111221212111111111111111111", "positions_angstrom": [[10.498, 1.026, 12.124], [0.451, 3.019, 15.303], [5.775, 4.204, 5.466], [0.482, 7.724, 6.11], [7.397, 4.171, 7.476], [2.815, 3.738, 9.907], [6.552, 0.162, 11.245], [4.805, 8.406, 11.536], [9.467, 3.633, 15.114], [7.151, 4.893, 6.03], [1.87, 5.605, 8.345], [2.647, 4.184, 8.355], [4.549, 8.046, 6.368], [10.038, 4.964, 7.341], [6.964, 2.699, 9.573], [7.207, 5.2, 10.212], [6.463, 6.544, 9.719], [0.224, 9.252, 5.565], [7.69, 7.659, 9.624], [6.677, 8.81, 7.48], [4.129, 3.455, 12.243], [1.114, 0.074, 6.018], [10.056, 5.0, 5.71], [2.691, 8.866, 8.271], [0.391, 0.531, 7.386], [2.488, 5.366, 12.086], [2.362, 6.982, 12.474], [0.072, 7.45, 7.685], [1.223, 1.496, 5.237], [10.178, 6.065, 9.848], [2.308, 7.414, 10.723], [8.544, 4.627, 5.206], [2.52, 8.852, 9.887], [0.797, 4.043, 5.23], [2.625, 0.582, 12.936], [3.434, 2.932, 5.521], [6.742, 10.163, 9.706], [5.918, 7.465, 6.999], [4.088, 4.281, 7.62], [10.306, 6.548, 5.228], [3.826, 7.832, 12.712], [8.363, 1.619, 7.571], [0.286, 5.98, 8.366], [1.592, 2.988, 12.195], [2.669, 10.062, 6.071], [7.458, 3.693, 10.764], [9.507, 0.617, 8.194], [7.537, 9.067, 8.826], [5.611, 6.534, 8.291], [2.092, 7.518, 6.058], [8.942, 9.605, 8.298], [4.738, 3.371, 6.424], [0.509, 2.692, 16.919], [9.738, 1.197, 9.667], [7.131, 2.637, 7.961], [1.788, 3.089, 7.483], [8.021, 0.68, 11.699], [5.706, 2.26, 7.194], [6.842, 6.506, 6.062], [6.679, 3.558, 12.182], [1.069, 9.529, 10.159], [9.327, 1.531, 11.179], [5.433, 2.544, 12.575], [5.439, 7.073, 10.845], [5.502, 1.96, 14.046], [3.955, 9.331, 10.495], [6.012, 9.354, 12.088], [2.34, 6.647, 14.2], [1.364, 1.491, 12.893], [2.752, 3.866, 11.512], [1.808, 2.898, 5.846], [3.081, 8.616, 6.705], [2.013, 2.764, 18.86], [2.0, 9.04, 22.79], [8.928, 0.27, 19.09], [5.5, 9.038, 22.786], [5.581, 5.528, 18.931], [0.262, 6.747, 18.675], [7.18, 8.341, 17.27], [3.751, 2.641, 22.353], [1.688, 4.069, 15.3], [3.791, 1.701, 18.619], [7.187, 0.385, 16.989], [7.04, 3.152, 16.866], [3.753, 4.11, 20.962], [7.252, 4.109, 20.971], [5.453, 4.378, 17.209], [2.009, 6.597, 22.735], [1.925, 8.038, 18.856], [0.25, 4.113, 20.974], [7.249, 2.636, 22.357], [0.736, 7.539, 12.664], [3.704, 8.281, 17.035], [8.999, 6.596, 22.742], [3.694, 6.925, 18.68], [0.237, 1.552, 18.651], [0.969, 8.136, 16.351], [8.871, 8.676, 15.432], [2.047, 5.49, 19.133], [2.004, 3.789, 22.782], [7.254, 1.384, 20.771], [5.426, 9.462, 17.386], [3.758, 6.638, 20.776], [0.242, 1.387, 20.776], [9.016, 2.75, 18.64], [5.503, 5.228, 21.259], [0.248, 9.359, 20.977], [7.253, 6.637, 20.78], [5.664, 5.717, 15.444], [3.749, 9.358, 20.97], [8.998, 3.788, 22.79], [7.279, 7.195, 15.463], [2.048, 4.218, 17.386], [3.751, 7.89, 22.363], [2.005, 9.485, 17.426], [0.25, 7.892, 22.37], [9.0, 5.229, 21.266], [1.982, 0.236, 19.112], [5.501, 1.345, 22.722], [7.25, 7.889, 22.367], [3.749, 1.384, 20.771], [9.245, 8.074, 18.522], [7.252, 9.356, 20.972], [5.502, 6.594, 22.736], [8.895, 9.61, 17.221], [0.248, 2.641, 22.36], [3.838, 3.152, 17.055], [5.501, 10.472, 21.253], [0.252, 6.639, 20.785], [8.998, 9.04, 22.794], [1.998, 10.476, 21.259], [5.498, 3.786, 22.783], [7.346, 6.92, 18.742], [0.215, 0.078, 17.194], [0.773, 1.742, 14.412], [8.978, 5.599, 19.198], [1.998, 1.349, 22.727], [8.998, 10.476, 21.26], [7.219, 1.727, 18.6], [2.003, 5.229, 21.26], [5.509, 0.252, 19.051], [8.996, 1.346, 22.734], [0.265, 5.41, 17.207], [5.513, 2.812, 18.864], [0.011, 7.391, 14.697], [5.641, 8.502, 15.302], [3.573, 5.681, 17.065], [2.595, 4.746, 13.958], [5.476, 1.333, 11.464], [8.963, 4.226, 17.14], [8.593, 4.566, 13.778], [3.714, 0.278, 17.105], [4.111, 0.609, 13.932], [5.416, 8.053, 18.896], [6.705, 1.821, 15.464], [8.698, 6.363, 14.279], [7.605, 5.866, 17.024], [4.053, 7.084, 15.246], [8.954, 3.156, 11.19], [0.086, 7.832, 10.701]]}, "structure_after_r2SCAN": {"cell_angstrom": [10.5, 10.5, 28.0], "elements": "O Si O Si O O Si Si O Si O Si O O O O Si O O O O Si Si O O O Si O O O O O Si O O O O Si O O O O Si O O Si Si Si O O O Si O O Si O O O O O O Si Si O O O O O Si Si Si Si O O O O O Hf O Hf O Hf O O O O Hf O O O Hf O O O Hf Hf O O O O O Hf O O O Hf O O O O O Hf Hf Hf Hf Hf Hf O O Hf O O O O Hf Hf O Hf O O Hf O Hf O O O O Hf Hf Hf O O O O In O O Li O In Li O Li O Li O O In O In", "tags": "1100011110000011101010000110011010101000100101000000110010011111111111001212111211112212122112111112212212221221121221222122121222221111221212111111111111111111", "positions_angstrom": [[10.508, 0.948, 12.072], [0.295, 3.429, 14.994], [5.775, 4.204, 5.466], [0.482, 7.724, 6.11], [7.397, 4.171, 7.476], [2.838, 3.781, 9.907], [6.535, 0.169, 11.232], [4.761, 8.43, 11.489], [9.357, 4.108, 14.781], [7.151, 4.893, 6.03], [1.87, 5.605, 8.345], [2.647, 4.184, 8.355], [4.549, 8.046, 6.368], [10.038, 4.964, 7.341], [6.946, 2.7, 9.564], [7.186, 5.204, 10.229], [6.449, 6.546, 9.724], [0.224, 9.252, 5.565], [7.681, 7.666, 9.638], [6.677, 8.81, 7.48], [4.072, 3.485, 12.259], [1.114, 0.074, 6.018], [10.056, 5.0, 5.71], [2.691, 8.866, 8.271], [0.391, 0.531, 7.386], [2.454, 5.401, 12.104], [2.228, 7.025, 12.409], [0.072, 7.45, 7.685], [1.223, 1.496, 5.237], [10.148, 6.05, 9.83], [2.24, 7.42, 10.681], [8.544, 4.627, 5.206], [2.453, 8.858, 9.867], [0.797, 4.043, 5.23], [2.514, 0.735, 13.346], [3.434, 2.932, 5.521], [6.738, 10.181, 9.685], [5.918, 7.465, 6.999], [4.088, 4.281, 7.62], [10.306, 6.548, 5.228], [3.76, 7.845, 12.644], [8.363, 1.619, 7.571], [0.286, 5.98, 8.366], [1.536, 2.951, 12.055], [2.669, 10.062, 6.071], [7.444, 3.684, 10.756], [9.507, 0.617, 8.194], [7.537, 9.067, 8.826], [5.611, 6.534, 8.291], [2.092, 7.518, 6.058], [8.942, 9.605, 8.298], [4.738, 3.371, 6.424], [0.337, 3.267, 16.641], [9.722, 1.207, 9.66], [7.131, 2.637, 7.961], [1.788, 3.089, 7.483], [8.004, 0.672, 11.694], [5.706, 2.26, 7.194], [6.842, 6.506, 6.062], [6.634, 3.566, 12.155], [1.001, 9.53, 10.102], [9.319, 1.516, 11.178], [5.375, 2.561, 12.56], [5.394, 7.088, 10.816], [5.452, 2.095, 14.06], [3.876, 9.363, 10.496], [6.003, 9.333, 12.021], [2.197, 6.867, 14.151], [1.252, 1.571, 12.931], [2.7, 3.9, 11.511], [1.808, 2.898, 5.846], [3.081, 8.616, 6.705], [2.004, 3.193, 18.427], [1.98, 9.485, 22.363], [8.926, 0.691, 18.674], [5.48, 9.483, 22.359], [5.535, 5.956, 18.549], [0.272, 7.281, 18.192], [7.185, 8.775, 16.865], [3.731, 3.086, 21.925], [1.652, 4.3, 14.906], [3.784, 2.134, 18.19], [7.256, 0.771, 16.573], [7.045, 3.558, 16.51], [3.733, 4.555, 20.534], [7.232, 4.554, 20.543], [5.455, 4.791, 16.838], [1.989, 7.042, 22.308], [1.967, 8.516, 18.575], [0.23, 4.558, 20.547], [7.229, 3.081, 21.93], [0.616, 7.563, 12.568], [3.6, 8.726, 16.613], [8.979, 7.041, 22.315], [3.668, 7.364, 18.279], [0.167, 2.005, 18.266], [0.611, 8.532, 16.433], [8.898, 8.921, 15.07], [1.943, 5.93, 18.667], [1.984, 4.234, 22.355], [7.234, 1.829, 20.344], [5.435, 9.881, 16.92], [3.738, 7.083, 20.349], [0.222, 1.832, 20.349], [8.953, 3.178, 18.34], [5.483, 5.672, 20.831], [0.228, 9.804, 20.549], [7.233, 7.082, 20.352], [5.591, 6.067, 15.02], [3.728, 9.803, 20.542], [8.978, 4.232, 22.363], [7.233, 7.578, 15.069], [2.03, 4.635, 16.978], [3.731, 8.334, 21.936], [1.971, 9.944, 17.112], [0.23, 8.337, 21.943], [8.98, 5.673, 20.839], [1.992, 0.687, 18.704], [5.481, 1.789, 22.295], [7.23, 8.334, 21.939], [3.729, 1.828, 20.343], [9.144, 8.513, 18.28], [7.232, 9.801, 20.545], [5.481, 7.039, 22.309], [8.977, 9.936, 16.826], [0.228, 3.085, 21.933], [3.805, 3.588, 16.623], [5.481, 10.917, 20.826], [0.232, 7.084, 20.357], [8.978, 9.485, 22.367], [1.978, 10.921, 20.832], [5.477, 4.231, 22.356], [7.325, 7.376, 18.337], [0.223, 0.573, 16.801], [0.416, 2.028, 14.27], [8.998, 6.011, 18.724], [1.978, 1.793, 22.3], [8.978, 10.921, 20.833], [7.207, 2.117, 18.185], [1.983, 5.674, 20.833], [5.486, 0.683, 18.602], [8.976, 1.79, 22.306], [0.215, 5.978, 16.589], [5.486, 3.241, 18.446], [-0.022, 7.38, 14.673], [5.609, 8.905, 14.952], [3.558, 6.097, 16.686], [2.974, 4.948, 13.938], [5.454, 1.339, 11.464], [8.925, 4.69, 16.853], [8.283, 4.869, 13.529], [3.687, 0.738, 16.636], [3.799, 1.238, 14.558], [5.378, 8.485, 18.419], [6.907, 2.141, 15.184], [8.568, 6.643, 13.935], [7.49, 6.268, 16.649], [4.032, 7.498, 14.892], [8.932, 3.138, 11.188], [-0.044, 7.861, 10.644]]}, "run_times": ["melt and quench of 2 cells with the learned potential PET-MAD, 64 runs (160 atoms): 4,083 to 8,524 s each on 4 vCPUs (AMD EPYC).", "r²SCAN relaxation, 127 runs (160 atoms): 105 to 904 s each on 16 vCPUs (AMD EPYC, Intel Xeon).", "HSE06 single point, 4 runs (160 atoms): 442 to 1,433 s each on 16 vCPUs (AMD EPYC, Intel Xeon)."]}